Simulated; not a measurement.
{"formula": "Ta2VFe3", "space_group": "R-3m", "property": "relaxed structure and formation energy", "method": {"name": "r²SCAN", "program": "dft", "known_error": "On magnetic metals in our tests, it missed measured formation enthalpies by 0.08 eV per atom and volumes by 2% on average. Its competing phases and elements may have used any of our builds. Put on one zero, their energies agreed within 0.13 meV per atom in nine of ten, but about one magnetic run in fifty ended in another state."}, "notes": ["A learned potential took the relaxation's first steps, and DFT finished it. No distortion of lower symmetry was looked for, except any that an order of spins or orbitals brings, so the crystal may be unstable against one.", "The values with spin–orbit coupling rest on a further run, with no atom moved and the spins started along c. All the others leave it out.", "The hull is built from a list of measured and predicted phases of these elements, in the same method. Most of those were relaxed by a learned potential and then loosely by DFT, which in a few left the potential's cell as it was.", "In our tests the cohesive energies of 22 transition metals missed by 0.4 eV per atom on average, and a compound carries its elements' errors in proportion.", "The states at the Fermi level are averaged over about 0.1 eV.", "The formation energy is relative to bcc Ta, bcc V and ferromagnetic bcc Fe.", "r²SCAN puts the magnetic metals Cr, Fe and Co too low in energy beside many of their compounds, so one that has been made can seem unstable, most of all where that element is among its competing phases. In our tests, the formation energies of CoSb, Co₂P, Zr₂Co, HfCo₂, FeGe, FeSi and Cr₃Si lay about 0.1 to 0.2 eV per atom above measured ones, but those of Pt's alloys with Cr or Fe (CrPt₃, FePt, FePt₃ and Fe₃Pt) lay about as far below.", "r²SCAN can give a metal moments that are too large, or that the real one lacks, and can choose the wrong order."], "caution": "Some of these results are doubtful; see the notes after them.", "values": {"formation_energy_eV_per_atom": -0.13, "energy_above_hull_meV_per_atom": 8, "cohesive_energy_eV_per_atom": 5.89, "band_gap_eV": 0.0, "states_at_fermi_level_per_eV_per_atom": 0.76, "unenhanced_sommerfeld_coefficient_mJ_per_K2_per_mol_of_atoms": 1.8, "density_g_per_cm3": 11.73, "volume_Å3_per_atom": 13.69, "magnetic_order": "antiferromagnetic", "kind_of_order_is_decided_in_this_method": true, "net_moment_μB_per_formula_unit": 0.0, "formation_energy_with_spin_orbit_eV_per_atom": -0.134, "band_gap_with_spin_orbit_eV": 0.0, "states_at_fermi_level_with_spin_orbit_per_eV_per_atom": 0.78, "dimensions_of_bonding": 3, "is_polar": false, "nearest_neighbours_Å": {"Fe–Fe": 2.44, "V–Fe": 2.44, "Ta–Fe": 2.85}, "neighbours": {"Ta": "9 Fe (3 at 2.85 and 6 at 2.87 Å), 3 V at 2.86 Å and 4 Ta (3 at 2.98 and 1 at 3.03 Å)", "V": "6 Fe at 2.44 Å and 6 Ta at 2.86 Å [icosahedron]", "Fe": "4 Fe at 2.44 Å, 2 V at 2.44 Å and 6 Ta (2 at 2.85 and 4 at 2.87 Å) [icosahedron]"}, "lowest_mixture_of_other_formulas": [{"formula": "Ta6Fe7", "space_group": "R-3m", "share_of_atoms": 0.591, "formation_energy_eV_per_atom": -0.094, "structure_is_from": "the Materials Project"}, {"formula": "VFe2", "space_group": "I4/mmm", "share_of_atoms": 0.227, "formation_energy_eV_per_atom": -0.127, "structure_is_by_analogy": true}, {"formula": "Ta2V3Fe", "space_group": "R-3m", "share_of_atoms": 0.182, "formation_energy_eV_per_atom": -0.148, "structure_is_by_analogy": true}], "energy_above_that_mixture_meV_per_atom": -19}, "structure": {"cell": {"a": 4.876, "c": 11.969}, "sites": [["Ta", "6c", 0, 0, 0.3735], ["V", "3a", 0, 0, 0], ["Fe", "9d", 0.5, 0, 0.5]], "relaxed_in": "r²SCAN", "before_relaxation": {"source": "a calculated one from the Alexandria database", "space_group": "R-3m", "cell": {"a": 4.92, "c": 11.52}, "sites": [["Ta", "6c", 0, 0, 0.3745], ["V", "3a", 0, 0, 0], ["Fe", "9d", 0.5, 0, 0.5]]}}, "notes_on_the_results": {"notes": ["The crystal lies 8 meV per atom above another structure of this formula, one built by analogy with a form of Ta₂MnFe₃, in space group P6_3/mmc. That structure has a formation energy of −0.139 eV per atom and 13.7 Å³ per atom, and is listed with 12 atoms in its primitive cell. On its own mesh of k-points, that structure's gap is zero in r²SCAN.", "The relaxed crystal is itself among the listed phases, one from Alexandria."]}, "run_times": {"relaxation_and_ground_state": ["The learned potential PET-OMat, first guess at the structure, which DFT may not use (6 atoms): 9 s on 4 vCPUs (AMD EPYC).", "r²SCAN single point, 3 runs (6 atoms, spin-polarised): from 19 s (5×5×5 k-mesh) to 67 s (484 k-points, light settings) on 4 vCPUs (Intel Xeon), summing to 2.5 min.", "r²SCAN relaxation, 3 runs (spin-polarised): from 10 s (6 atoms, 8×8×8 k-mesh, 6 steps) to 26 s (12 atoms, 256 k-points, 7 steps) on 16 vCPUs (AMD EPYC), summing to 48 s.", "r²SCAN single point, 13 runs: from 9 s (6 atoms, 7×7×7 k-mesh, light settings) to 55 s (12 atoms, 242 k-points, spin-polarised, light settings) on 4 vCPUs (Intel Xeon), summing to 5.8 min.", "r²SCAN single point, 6 runs (12 atoms, spin-polarised): from 11 s (216 k-points, light settings) to 49 s (256 k-points, light settings) on 16 vCPUs, summing to 2.9 min.", "r²SCAN single point with band energies (12 atoms, 500 k-points, bands at 154 k-points, spin-polarised): 26 s on 16 vCPUs (Intel Xeon).", "r²SCAN single point with density of states (12 atoms, 108 k-points, 864-point k-mesh for the density of states, spin-polarised): 11 s on 16 vCPUs (AMD EPYC).", "r²SCAN+SOC single point with density of states (12 atoms, 108 k-points, 864-point k-mesh for the density of states): 50 s on 16 vCPUs (Intel Xeon).", "Together these used 1.9 vCPU-hours."]}}